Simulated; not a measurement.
{"film": "amorphous Ga–Zn oxide (Ga:Zn = 5:1)", "defect": "an oxygen vacancy", "method": "Plane-wave PAW DFT in VASP 6.6.1, with the potentials In_d, Ga_d_GW, Zn, O and H, at 450 eV, in a periodic amorphous cell of about 72 metal atoms, made self-consistent at the one k-point (¼, ¼, ¼). Each run begins with a rough one in PBEsol, which in a charged cell gives a BRMIX warning, as it starts from neutral atoms. Every run is a single point at a structure that r²SCAN relaxed in our DFT code, in a cell that a learned potential had quenched. A defect's structure is a minimum from a search about one site. It needn't be the lowest there, nor its charge the stable one. The cell has one defect for about 100 O, and a uniform background cancels any charge. Its O are matched to the perfect film's by the least movement, which also names any vacant site, and a distance from the defect is from the nearest of that site and its H. r²SCAN and LAK are meta-GGAs, and HSE06 is a screened hybrid. A shift is a core electron's binding energy, as XPS sees it, less its element's mean in the perfect cell. An initial-state shift has no hole, and is that of the depth of r²SCAN's 1s level, for the metals too. A shift with the hole comes from the cost in total energy of taking an electron from one atom's O 1s, In 3d, Ga 2p or Zn 2p shell and out of the cell, while the valence electrons relax, without spin, and the atoms and the other core electrons are held. That cost less the 1s level's depth is set against its mean over eight O, or two atoms of that metal, drawn at random from the perfect cell, and the difference is added to the initial-state shift. A defect's cell is aligned with the perfect one on the levels of the half of the atoms that lie furthest from the defect. The atoms described are any hydroxyl's O, the nearest metal to any H on metal and, where electrons are trapped, the nearby metal or pair of metals whose spheres gain most s electrons in r²SCAN. Beside an H, those must also match the metals that hold the electrons in our DFT code. If that leaves no O or no metal, the most changed one is added, which is that within 4 Å whose 1s level the defect moves most, up or down. In, Ga and Zn count as bonded to O within 2.65, 2.35 and 2.5 Å, and to H within 2.45, 2.2 and 2.25, and H to O within 1.3.", "film's_making": "The film is modelled by 8 cubic, periodic and stoichiometric cells of 174 atoms, with no surface and no hydrogen of their own. A learned potential cooled each from a melt, at 10 K/ps from 1,900 to 700 K, at no pressure. r²SCAN relaxed the cells to zero pressure, though a cube keeps a shear stress of about 1 GPa, and aged them: it put a vacancy (neutral, and +2) or a proton at each O, or a hydride beside each metal atom, relaxed, undid that and relaxed again, and kept any form that was over 0.04 eV lower with no O–O or metal–metal bond. A wider search can still find lower ones. A sputtered or ALD film isn't made so, and its structure may differ.", "known_errors": "An initial-state shift can have the wrong sign beside a defect: in our first 450 or so defects, r²SCAN's hole added 0.4 to 1.0 eV at a hydroxyl, and took 0.3 to 1.0 eV from a metal with trapped electrons, 0.2 ± 0.1 from a hydride's metal and 0.1 ± 0.2 from an O beside a vacancy. Beside a charged defect that was alone, with no free carriers, the shifts would be roughly 0.2 eV higher for each positive charge and lower for each negative one, which can be 100% of them, and that isn't added. The few drawn atoms leave the zero of the shifts with a hole unsure by about 0.04 eV, or 8% of a shift of 0.5 eV. In five defects' cells, a cutoff of 600 eV or four k-points moved r²SCAN's shifts by at most 0.01 eV, or 2% of their mean size. Between gases, such shifts were within about 5% of those of PySCF with all electrons, though each metal had only two or three gases. No larger cell was tried, and no second code has repeated a film.", "lab_check": "Against hydroxyls' measured O 1s shifts in eight crystalline hydroxides and oxyhydroxides, r²SCAN's were 14% (0.16 eV) off on average, mostly too small, which passes our bar of 25%. LAK's and HSE06's were 12% off. In amorphous InGaZnO₄, ZnGa₂O₄ and ZnAl₂O₄, seven separations of O 1s from a metal's line, less the same in that metal's own oxide, were 92% (0.23 eV) off in r²SCAN, which misses that bar, though the sources themselves scatter by 0.1 to 0.3 eV. The shifts of metal–metal bonds in GaSe and InSe had the right sign and were 33% too small, but are too few for a test. No shift at a vacancy or a hydride was checked.", "series": "XPS shifts: oxygen vacancies in amorphous Ga–Zn oxide (Ga:Zn = 5:1)", "cell": {"name": "cell 6, site 142", "atoms_with_no_defect": "Ga60 Zn12 O102", "side_Å": 12.78, "film's_density_g/cm³": 5.2}, "charge": "+2", "metals_about_the_vacant_site_in_the_perfect_film": "Ga3", "atoms_within_4_Å_of_the_defect_or_described_below,_by_their_numbers_in_this_cell,_xyz_in_Å": "the vacant site: 0.00 0.00 0.00; Ga 15: 0.39 -1.66 -1.26; Ga 13: -1.28 2.18 -0.49; O 123: 0.84 -2.38 0.56; O 165: -2.50 0.83 -0.22; O 127: 0.78 -0.07 2.61; Ga 4: 1.83 -1.25 1.62; O 154: 2.06 -1.19 -1.58; Ga 8: -0.63 1.05 2.60; O 115: -0.85 2.47 1.34; O 162: 0.06 2.50 -1.62; O 98: -0.81 -0.98 -2.72; O 101: -1.06 -2.76 -1.08; O 82: 3.15 -0.36 0.67; O 132: -2.26 0.15 2.57; O 164: -1.93 -2.52 1.86; Ga 7: -1.05 -3.58 0.56; Ga 52: -3.54 0.88 1.47; Ga 5: -2.21 -2.20 -2.40", "about_this_form": ["The film doesn't go back once this defect is undone, so its changes include a lasting rearrangement."], "atoms": [{"line": "O 1s of atom 123", "is": "the most changed O within 4 Å", "neighbours_(and_how_many_O_each_metal_has)": "Ga at 1.84 Å (4 O), Ga at 2.01 Å (4 O), Zn at 2.05 Å (5 O), Ga at 2.23 Å (5 O)", "from_the_defect_Å": 2.58, "in_the_perfect_film": "Ga at 1.80 Å (4 O), Zn at 1.92 Å (4 O), Ga at 1.93 Å (5 O)", "moved_from_there_Å": 0.6, "initial-state_shift_in_r²SCAN_eV": 0.36, "of_which_the_change_from_the_perfect_film_eV": 0.89, "shift_with_the_hole_eV": {"r²SCAN": 0.18, "LAK": 0.16, "HSE06": 0.2}}, {"line": "Ga 2p of atom 7", "is": "the most changed metal within 4 Å", "neighbours": "O at 1.84, 1.89, 1.89, 1.93 and 2.23 Å; nearest metal Ga at 2.86 Å", "from_the_defect_Å": 3.77, "in_the_perfect_film": "O at 1.85, 1.88, 1.93, 1.98 and 1.99 Å; nearest metal Ga at 2.89 Å", "moved_from_there_Å": 0.19, "initial-state_shift_in_r²SCAN_eV": 0.07, "of_which_the_change_from_the_perfect_film_eV": 0.62, "shift_with_the_hole_eV": {"r²SCAN": 0.06, "LAK": 0.05, "HSE06": 0.09}}], "other_atoms_within_4_Å": {"columns": "the atom (and its neighbours), its distance from the defect in Å, its initial-state shift in r²SCAN, and the change in that from the perfect film, in eV", "rows": ["Ga 15 (4 O) 2.12 0.63 0.41", "Ga 13 (4 O) 2.58 0.87 0.51", "O 165 (Ga3) 2.64 0.82 0.27", "O 127 (Ga2Zn, was Ga3) 2.73 0.08 -0.28", "Ga 4 (4 O) 2.74 -0.11 0.18", "O 154 (Ga2Zn) 2.85 -0.45 -0.06", "Ga 8 (4 O) 2.87 0.73 0.12", "O 115 (Ga3) 2.94 1.28 0.05", "O 162 (Ga3, was Ga2) 2.98 -0.12 0.29", "O 98 (Ga3) 3.00 0.32 0.30", "O 101 (Ga3) 3.15 0.18 0.40", "O 82 (Ga3, was Ga2Zn) 3.24 -0.06 0.24", "O 132 (Ga3) 3.42 0.66 0.43", "O 164 (Ga3) 3.68 -0.15 0.33", "Ga 52 (4 O) 3.94 0.43 0.36", "Ga 5 (4 O) 3.94 0.44 0.09"]}, "initial-state_shifts_in_r²SCAN_of_the_cell's_101_O": {"mean_change_from_the_perfect_film_of_the_11_within_4_Å_eV": 0.26, "greatest_eV": {"here": 1.47, "at_the_same_sites_in_the_perfect_film": 1.24}, "number_over_+0.8_eV": {"here": 9, "at_the_same_sites_in_the_perfect_film": 4}}, "rough_addition_to_the_shifts_beside_the_defect_if_it_were_alone,_with_no_background_or_free_carriers,_as_a_point_charge_in_the_film's_calculated_static_permittivity_eV": 0.47, "mean_seconds_for_one_hole_on_16_vCPUs,_with_the_last_two_starting_from_r²SCAN's_orbitals": {"the start in PBEsol": 299, "r²SCAN": 412, "LAK": 389, "HSE06": 2974}, "run_times": ["r²SCAN ground state, with core levels and field gradients, in VASP, 2 runs (173 to 174 atoms): 408 to 715 s each on 16 vCPUs (AMD EPYC, Intel Xeon).", "single points with a core hole in r²SCAN, then LAK, then HSE06, in VASP, 2 runs (173 atoms): 3,915 to 4,237 s each on 16 vCPUs (AMD EPYC).", "LAK ground state, with core levels and field gradients, in VASP (173 atoms): 445 s on 16 vCPUs (AMD EPYC).", "HSE06 ground state, with core levels and field gradients, in VASP (173 atoms): 3,923 s on 16 vCPUs (AMD EPYC)."]}